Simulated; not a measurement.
{"formula": "FrPbI2Br", "space_group": "P4/mmm", "property": "Bader charges", "method": {"name": "r²SCAN+rVV10, with Bader's analysis of the density", "program": "our DFT code", "known_error": "In our tests on over 100 crystals, our DFT code's and VASP's mean charges of an element differed by 0.01 e in the median, and by about 0.3 e at most, in perchlorates, where our DFT code's match a calculation with all the electrons."}, "notes": ["A Bader charge is not an oxidation state: in a salt it's usually smaller, and in an alloy it also counts how the atoms share the space.", "Our own script averages the atoms' charges, and gives any maximum of the density on a bond between two like atoms of a non-metal or metalloid to those atoms.", "The values leave out spin–orbit coupling.", "The remaining notes are on the crystal's structure and ground state.", "Nearly all the compounds of Fr from which the hull is built are copies of like elements' compounds, so a missing competing phase is likelier than usual.", "Without spin–orbit coupling, the gap in r²SCAN+rVV10 of a compound of Pb, Bi or Po can be far wider than the real one, as it is in PbTe and Bi₂Te₃.", "With spin–orbit coupling a gap in r²SCAN+rVV10 is usually too narrow, so it needn't be nearer the real one than the gap without."], "structure": {"cell": {"a": 6.292, "c": 5.876}, "sites": [["Fr", "1a", 0, 0, 0], ["Pb", "1d", 0.5, 0.5, 0.5], ["I", "2e", 0, 0.5, 0.5], ["Br", "1c", 0.5, 0.5, 0]], "relaxed_in": "r²SCAN+rVV10", "starting_structure": "a guess, made by putting other elements into another crystal's structure, with its cell estimated from like compounds, by learned potentials and a fit to DFT's volumes"}, "values": {"mean_charges_e": {"Fr": 0.88, "Pb": 1.07, "I": -0.63, "Br": -0.69}, "mean_basin_volumes_Å3": {"Fr": 51.1, "Pb": 24.8, "I": 54.7, "Br": 44.9}}, "ground_state": {"method": "r²SCAN+rVV10", "program": "our DFT code", "energy_above_hull_meV_per_atom": 37, "magnetic_order": "none"}, "run_times": {"this_property": ["Our DFT code, r²SCAN+rVV10 single point with Bader charges (5 atoms, 180 k-points): 23 s on 4 vCPUs (Intel Xeon)."]}}